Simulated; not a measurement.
{"formula": "MgPtIrO6", "space_group": "P-31c", "property": "effective masses", "method": {"name": "r²SCAN without spin–orbit coupling or phonons, as the bare bands' conductivity masses, averaged over each edge's carriers at 300 K", "program": "The DFT code and BoltzTraP2 26.3.1"}, "notes": ["A carrier's mass is the harmonic mean over directions.", "The distance to the next band is the least at one k-point, among the states within 0.1 eV of the edge.", "The masses are averaged over magnetic domains.", "Spin–orbit coupling on its heavy atoms can change the masses markedly.", "The moments are held in their order, which a real crystal may have lost at 300 K. Another order, even of nearly the same energy, can halve or double a heavy mass.", "The remaining notes are on the crystal's structure and ground state.", "The ground state's band edges weren't searched for again with spin–orbit coupling, so its gap with that may be too wide. The ground state's two gaps alone don't show whether spin–orbit coupling has inverted the bands.", "With spin–orbit coupling a gap in r²SCAN is usually too narrow, unless the bands are inverted, so it needn't be nearer the real one than the gap without.", "The magnetic orders were compared without spin–orbit coupling, which is strong on Ir, and can change which is lowest.", "r²SCAN can choose the wrong magnetic order, or give one to a crystal that really has none."], "caution": "Some of these results are doubtful; see the notes after them.", "structure": {"cell": {"a": 5.107, "c": 8.853}, "sites": [["Mg", "2b", 0, 0, 0], ["Pt", "2c", "1/3", "2/3", 0.25], ["Ir", "2d", "2/3", "1/3", 0.25], ["O", "12i", 0.009, 0.3536, 0.6313]], "relaxed_in": "r²SCAN", "starting_structure": "a calculated one from the Alexandria database"}, "values": {"electron_mass_mₑ": 6.4, "electron_masses_by_direction_mₑ": {"in the ab plane": 6.8, "along c": 5.6}, "electron_density_of_states_mass_mₑ": 10, "effective_density_of_conduction_states_at_300_K_per_cm3": 8.1e+20, "distance_to_the_next_conduction_band_of_its_spin_eV": 0.0, "hole_mass_mₑ": 4.0, "hole_masses_by_direction_mₑ": {"in the ab plane": 4.3, "along c": 3.5}, "hole_density_of_states_mass_mₑ": 6.1, "effective_density_of_valence_states_at_300_K_per_cm3": 3.8e+20, "distance_to_the_next_valence_band_of_its_spin_eV": 0.0}, "ground_state": {"method": "r²SCAN", "program": "dft", "energy_above_hull_meV_per_atom": 75, "magnetic_order": "antiferromagnetic", "kind_of_order_is_decided_in_this_method": false}, "notes_on_the_results": {"notes": ["The gap of these bands, 0.39 eV, is well under HSE06's, 1.25, but HSE06 can overstate the gaps of such compounds, so either may be the nearer.", "The real crystal may be a metal, without these band edges.", "The magnetic cell is twice as large as the crystal's primitive cell. That folds the bands, so the next band can be the same one, brought from another wavevector.", "A check of the slopes at some points suggests that the interpolation makes the electrons about 9% too heavy.", "The remaining notes are on the crystal's structure and ground state.", "The magnetic order is undecided, since the states that were compared may fill their orbitals differently.", "In its magnetic order, a distortion strains the crystal by up to 0.3%, which is averaged out in the structure that is given.", "Without a U, the gap in r²SCAN of a compound with moments on an open d shell can be several times too narrow."], "on_the_method": {"known_error": "We have no test on magnets or on bands as narrow as its electrons' and holes', whose masses depend strongly on the functional, and whose real carriers often hop as small polarons."}}, "run_times": {"this_property": ["r²SCAN single point with band energies, 7 runs (36 atoms, 300 k-points, spin-polarised): from 50 s (bands at 2 k-points) to 3.3 min (bands at 320 k-points) on 16 vCPUs (AMD EPYC), summing to 13 min.", "BoltzTraP2, band interpolation and Boltzmann transport (36 atoms, 24 bands, 558 irreducible k-points): 40 s on 4 vCPUs (AMD EPYC).", "Together these used 3.5 vCPU-hours."]}}